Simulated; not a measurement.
{"formula": "FeAl", "space_group": "P4/mmm", "property": "the elastic constants, and the bulk, shear and Young's moduli", "method": {"name": "small strains, starting from the crystal as relaxed in r²SCAN", "program": "VASP 6.6.1", "run_in": "r²SCAN", "as_run": ["VASP strained the relaxed crystal, in r²SCAN."], "by_quantity": ["bulk modulus: r²SCAN, Hill's mean"], "in_general": "The cell is strained slightly along each independent direction, its atoms are relaxed, and the elastic constants are read from the stresses, in the ground state's own method and magnetic order. The moduli are Hill's means for a dense polycrystal at 0 K. They say how a perfect crystal gives at first, and nothing of when it yields or breaks. Our DFT code, VASP or ABINIT gives the forces and stresses, and our own scripts fit the constants to them. Outside our DFT code they also relax the atoms, and they correct VASP's stress for its cutoff."}, "notes": ["VASP strained the relaxed crystal, in r²SCAN."], "caution": "Some of these results are doubtful; see the notes after them.", "values": {"bulk_modulus_in_GPa": 109, "shear_modulus_in_GPa": 56, "Young's_modulus_in_GPa": 144}, "structure": {"cell": {"a": 3.05, "c": 2.709}, "sites": [["Fe", "1a", 0, 0, 0], ["Al", "1d", 0.5, 0.5, 0.5]], "relaxed_in": "r²SCAN", "starting_structure": "a measured one from the Crystallography Open Database"}, "notes_on_the_results": {"notes": ["Elastic constants in GPa (atoms relaxed under strains of about 2%, x along a and y in the plane of a and b): C₁₁ = 112, C₁₂ = 98.8, C₁₃ = 85.3, C₃₃ = 270, C₄₄ = 108, C₆₆ = 146.", "A polycrystal, by Hill's mean: bulk modulus 109 GPa, shear modulus 56.2 GPa, Young's modulus 144 GPa, Poisson's ratio 0.28. The crystal is so anisotropic that the mean is only a rough guide, since Reuss's and Voigt's bounds put the shear modulus between 25.2 and 87.3 GPa."]}, "run_times": {"this_calculation": ["The learned potential PET-OMat, finite-difference Hessian to precondition DFT's relaxation, 5 runs (4 atoms): 1 s each on 4 vCPUs (AMD EPYC), summing to 5 s.", "VASP, r²SCAN relaxation in a fixed cell for the elastic constants, 4 runs (4 atoms, 7,803 k-points, spin-polarised, 1 step): 8.4 to 21 min each on 32 vCPUs, summing to 58 min.", "VASP, r²SCAN relaxation in a fixed cell for the elastic constants (4 atoms, 7,803 k-points, spin-polarised, 1 step): 4.1 min on 16 vCPUs (AMD EPYC).", "Together these used 32 vCPU-hours."]}}